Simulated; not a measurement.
{"material": "amorphous SiO₂/largely crystalline HfO₂ with an oxide layer of 75% Tb and 25% Y", "family": "dipole layers between amorphous silica and largely crystalline hafnia", "design": {"dopant": "Tb", "codopant": "Y", "share": 25}, "added_cations_1e14_per_cm2": {"Tb": 5.44, "Y": 1.81}, "method": "Learned potentials made this structure. NEP89 quenched the two films, and PET-MAD relaxed them, and then, with every mass set to 25 u, melted the middle of the stack at 5000 K, held it at 3200 K for 4.5 ps, cooled it to 1400 K in 9 ps and then to 100 K, and relaxed it. r²SCAN in our DFT code at 500 eV (PAW, Γ point, dipole correction) then relaxed it for up to 12 steps, towards 0.12 eV/Å. Atoms tagged 0 stayed where the potentials put them, and those tagged 2 moved as one body. The undoped stacks' and crystalline oxides' values were calculated beforehand in our DFT code, with the same PAW files. A threshold shift is the vacuum step of a blank, which is the same stack with a layer of HfO₂, less this stack's. The learned potential is poor for open 4f shells, so it melted Y in place of Tb, and only the DFT relaxation tells the two apart. There Tb is trivalent, with its 4f electrons held in the core, so their levels are left out of the gap.", "check_against_measurements": "This method missed its check: for six elements, differences between mean shifts were 0.32 V off, where 0.25 was allowed and predicting no change gives 0.44. That supports a large change's direction, and not its size. The other quantities are unchecked. No measured shift was compared for Tb. Measured with Y alone, in other stacks: −0.14 V for 0.1 nm of its oxide, and −0.22 V for 0.7 nm (Zheng et al., IEEE Transactions on Electron Devices, 2022).", "limits": "There is no silicon channel, gate metal or fixed charge, and the layer was put at the interface by hand. The potentials have no explicit long-range electrostatics. PET-MAD's energies favour large dipoles more than r²SCAN's do, so it probably exaggerates differences between layers. The slab's free faces can set its gap. The melt's height is fixed by an assumed volume for each oxide, which the added thickness mostly repeats.", "note": "This is one small glass. Its step scatters from glass to glass by 0.6 to 1.2 V, depending on the layer, so only the mean of many is a prediction. A state's shares are as our DFT code divides it among the atoms, and another division would give other shares.", "caution": "Some of these results are doubtful; see the notes after them.", "zero_of_the_shifts": "The blank only adds HfO₂ to HfO₂, which should shift nothing, yet its vacuum step lies 0.26 ± 0.05 V from that of the stack with no layer, for an unknown cause. So the zero of these shifts is unsure by about that much, and those from the blank were mostly more negative than the measured ones.", "threshold_shift_of_all_cells_V": {"mean": -0.45, "standard_error": 0.07, "cells": 126, "mean_from_the_stack_with_no_layer": -0.193}, "r2SCAN": {"vacuum_step_hafnia_less_silica_eV": -1.225, "slab_gap_eV": 3.73, "highest_filled_state_shares": {"O": 0.94, "Si": 0.0, "Hf": 0.06, "Y": 0.0, "Tb": 0.0}, "lowest_empty_state_shares": {"O": 0.54, "Si": 0.38, "Hf": 0.05, "Y": 0.02, "Tb": 0.01}, "threshold_shift_V": 0.17, "largest_force_left_eV_per_angstrom": 0.084, "dopants": {"Tb": {"effective_coordination_number": 5.37, "oxygen_bond_angstrom": 2.282, "share_of_its_oxygens_on_Si": 0.52, "share_of_its_oxygens_on_Hf": 0.48}, "Y": {"effective_coordination_number": 5.17, "oxygen_bond_angstrom": 2.23, "share_of_its_oxygens_on_Si": 0.55, "share_of_its_oxygens_on_Hf": 0.55}}, "Si_O_Si_bridges": 41, "oxygens_on_one_Si": 14, "O_O_bonds": 0}, "structure_from_the_learned_potentials": {"cell_angstrom": [10.5, 10.5, 29.0], "elements": "O Si O O O Si Si Si Si O O Si O O Si O O Si O O O Si O O O O O Si Si Si O O O O O Si O Si O Si O O O Si Si O O O Si Si O O Si O Si O O O O O O Si O O Si O O O O O O Si Hf O O Hf O Hf O Hf O O Hf O Hf O O O O O Hf Hf Hf O O Hf O O O Hf O Hf O Hf O O O O Hf Hf Hf Hf O Hf O O O Hf O O O O O Hf O Hf O O O O Hf O O O O Hf O O O O O Hf O O O O O O O O O Y O Tb Tb Tb O Tb O Tb Y O Tb O", "tags": "00010110100001111010110111100011010001011100000110011110100001100101011122221121112222111111222122112222111122111222211221212211111221112122221111111111111111111111", "positions_angstrom": [[9.705, 2.914, 5.17], [5.353, 4.503, 6.581], [2.316, 9.972, 5.695], [6.585, 3.643, 10.342], [0.91, 6.389, 7.51], [0.701, 3.454, 14.889], [6.21, 0.504, 11.536], [0.956, 6.766, 5.911], [3.985, 5.384, 13.286], [6.154, 0.969, 7.776], [7.594, 1.298, 5.608], [10.492, 2.656, 8.32], [0.578, 3.699, 7.225], [6.95, 8.052, 10.23], [5.104, 3.53, 9.536], [2.671, 5.292, 12.267], [2.016, 9.924, 10.152], [9.18, 1.547, 5.947], [5.341, 10.497, 10.213], [6.654, 5.392, 6.201], [1.18, 3.461, 11.277], [2.198, 8.43, 10.879], [1.204, 1.643, 8.698], [8.397, 8.07, 14.236], [8.705, 3.839, 11.647], [5.876, 1.794, 12.481], [10.429, 3.68, 13.491], [7.882, 5.614, 7.207], [3.874, 9.891, 6.231], [2.011, 6.292, 8.696], [9.962, 3.432, 15.985], [8.493, 5.866, 10.286], [5.508, 2.968, 6.064], [5.404, 5.716, 12.506], [10.183, 0.298, 5.597], [0.75, 9.684, 6.16], [4.953, 0.424, 5.529], [7.822, 7.043, 9.47], [9.308, 1.839, 7.545], [2.485, 4.357, 10.934], [9.972, 10.424, 9.92], [4.039, 3.906, 10.726], [0.666, 5.363, 5.088], [6.073, 1.426, 6.211], [3.725, 6.947, 6.394], [9.153, 5.271, 6.362], [5.13, 4.514, 8.202], [2.123, 4.885, 9.44], [10.218, 3.182, 11.968], [10.303, 4.247, 5.904], [4.221, 5.457, 5.936], [9.641, 3.359, 9.526], [0.912, 0.055, 9.157], [9.261, 9.68, 12.427], [8.217, 4.166, 9.99], [3.804, 10.355, 7.795], [10.042, 1.588, 11.937], [2.442, 7.147, 5.458], [4.506, 8.368, 6.156], [0.769, 9.697, 7.793], [0.193, 8.203, 5.694], [9.254, 0.328, 11.31], [7.716, 0.689, 10.965], [7.91, 7.113, 7.857], [4.909, 0.551, 8.745], [1.47, 8.327, 12.304], [7.689, 4.542, 8.428], [4.48, 2.099, 9.114], [3.37, 6.848, 7.99], [3.766, 8.104, 11.016], [1.535, 7.344, 9.836], [9.078, 9.542, 14.048], [0.958, 6.625, 23.473], [0.95, 2.622, 21.905], [0.958, 5.148, 22.089], [4.456, 1.371, 23.486], [7.797, 3.097, 18.185], [4.492, 5.018, 19.162], [2.707, 5.474, 23.906], [8.209, 2.079, 19.882], [1.133, 10.362, 17.599], [4.122, 1.064, 15.64], [6.205, 4.034, 22.379], [6.208, 0.222, 23.912], [0.954, 1.367, 23.485], [7.954, 10.401, 22.091], [2.962, 3.952, 20.282], [9.761, 9.271, 20.125], [8.979, 6.534, 19.811], [0.845, 5.187, 19.354], [8.035, 3.637, 16.214], [1.065, 10.487, 19.551], [7.956, 6.623, 23.476], [4.452, 7.871, 21.898], [0.956, 10.403, 22.084], [7.892, 6.884, 15.745], [2.704, 2.664, 23.86], [7.951, 2.624, 21.9], [4.53, 3.098, 18.252], [4.413, 8.641, 19.529], [6.208, 7.914, 23.853], [7.955, 1.372, 23.484], [4.457, 10.399, 22.097], [2.706, 4.032, 22.384], [9.375, 3.82, 20.236], [1.584, 4.784, 15.282], [1.596, 3.328, 17.707], [6.181, 6.257, 19.045], [6.206, 9.286, 22.381], [9.705, 9.288, 22.37], [4.13, 7.172, 16.166], [1.109, 3.166, 19.59], [6.785, 2.647, 15.041], [4.456, 6.618, 23.481], [2.7, 7.916, 23.851], [9.698, 2.668, 23.862], [7.952, 7.874, 21.891], [1.395, 6.953, 19.963], [2.406, 9.03, 20.248], [9.707, 5.479, 23.903], [4.455, 5.147, 22.09], [10.169, 6.851, 15.744], [9.706, 7.919, 23.841], [4.534, 1.815, 19.799], [4.452, 2.62, 21.9], [2.704, 9.285, 22.376], [8.408, 5.403, 17.31], [5.982, 7.328, 15.536], [8.263, 8.256, 17.548], [3.34, 6.653, 19.7], [8.082, 8.232, 19.574], [9.707, 0.224, 23.901], [6.206, 5.472, 23.904], [0.922, 7.464, 18.169], [10.114, 1.434, 19.538], [7.787, 5.059, 19.279], [2.701, 0.222, 23.904], [4.264, 0.04, 19.096], [7.955, 5.151, 22.088], [0.958, 7.873, 21.887], [6.203, 2.665, 23.855], [9.704, 4.036, 22.385], [6.185, 4.015, 20.253], [2.308, 1.474, 19.879], [3.929, 5.429, 17.171], [4.472, 8.354, 17.644], [6.456, 1.25, 19.975], [4.382, 4.085, 14.166], [7.668, 5.084, 14.806], [3.557, 6.684, 14.144], [6.298, 8.937, 20.234], [5.56, 7.851, 11.913], [6.005, 9.833, 12.666], [3.434, 3.288, 16.23], [6.546, 3.85, 13.124], [2.204, 0.1, 15.686], [0.082, 9.51, 14.766], [1.314, 7.279, 14.133], [2.444, 8.374, 15.657], [10.3, 8.73, 16.873], [0.426, 5.344, 17.196], [1.658, 2.178, 15.03], [6.02, 0.694, 14.555], [8.118, 0.119, 14.752]]}, "structure_after_r2SCAN": {"cell_angstrom": [10.5, 10.5, 29.0], "elements": "O Si O O O Si Si Si Si O O Si O O Si O O Si O O O Si O O O O O Si Si Si O O O O O Si O Si O Si O O O Si Si O O O Si Si O O Si O Si O O O O O O Si O O Si O O O O O O Si Hf O O Hf O Hf O Hf O O Hf O Hf O O O O O Hf Hf Hf O O Hf O O O Hf O Hf O Hf O O O O Hf Hf Hf Hf O Hf O O O Hf O O O O O Hf O Hf O O O O Hf O O O O Hf O O O O O Hf O O O O O O O O O Y O Tb Tb Tb O Tb O Tb Y O Tb O", "tags": "00010110100001111010110111100011010001011100000110011110100001100101011122221121112222111111222122112222111122111222211221212211111221112122221111111111111111111111", "positions_angstrom": [[9.705, 2.914, 5.17], [5.353, 4.503, 6.581], [2.316, 9.972, 5.695], [6.562, 3.624, 10.314], [0.91, 6.389, 7.51], [0.741, 3.532, 14.659], [6.206, 0.485, 11.479], [0.956, 6.766, 5.911], [3.977, 5.343, 13.087], [6.154, 0.969, 7.776], [7.594, 1.298, 5.608], [10.492, 2.656, 8.32], [0.578, 3.699, 7.225], [6.899, 8.038, 10.259], [5.09, 3.514, 9.513], [2.595, 5.26, 12.158], [2.045, 9.942, 10.111], [9.18, 1.547, 5.947], [5.318, 10.476, 10.19], [6.654, 5.392, 6.201], [1.198, 3.323, 11.149], [2.249, 8.46, 10.847], [1.204, 1.643, 8.698], [8.427, 8.021, 13.98], [8.658, 3.818, 11.596], [5.814, 1.754, 12.409], [10.472, 3.842, 13.279], [7.882, 5.614, 7.207], [3.874, 9.891, 6.231], [2.011, 6.292, 8.696], [10.002, 3.464, 15.742], [8.454, 5.869, 10.28], [5.508, 2.968, 6.064], [5.375, 5.627, 12.27], [10.183, 0.298, 5.597], [0.75, 9.684, 6.16], [4.953, 0.424, 5.529], [7.785, 7.06, 9.477], [9.308, 1.839, 7.545], [2.451, 4.287, 10.85], [9.968, 10.488, 9.849], [4.006, 3.857, 10.687], [0.666, 5.363, 5.088], [6.073, 1.426, 6.211], [3.725, 6.947, 6.394], [9.153, 5.271, 6.362], [5.13, 4.514, 8.202], [2.094, 4.858, 9.378], [10.202, 3.179, 11.83], [10.303, 4.247, 5.904], [4.221, 5.457, 5.936], [9.645, 3.359, 9.537], [0.927, 0.066, 9.14], [9.226, 9.659, 12.251], [8.189, 4.176, 9.974], [3.804, 10.355, 7.795], [9.979, 1.594, 11.938], [2.442, 7.147, 5.458], [4.506, 8.368, 6.156], [0.769, 9.697, 7.793], [0.193, 8.203, 5.694], [9.216, 0.367, 11.216], [7.687, 0.744, 10.865], [7.91, 7.113, 7.857], [4.909, 0.551, 8.745], [1.468, 8.405, 12.234], [7.689, 4.542, 8.428], [4.462, 2.092, 9.083], [3.37, 6.848, 7.99], [3.809, 8.147, 11.038], [1.581, 7.344, 9.839], [9.098, 9.499, 13.86], [1.067, 6.678, 23.167], [1.059, 2.676, 21.599], [1.067, 5.202, 21.783], [4.565, 1.424, 23.179], [7.889, 3.11, 17.936], [4.59, 5.074, 18.868], [2.817, 5.528, 23.599], [8.311, 2.091, 19.605], [1.208, 10.415, 17.281], [4.102, 1.077, 15.445], [6.314, 4.088, 22.073], [6.317, 0.276, 23.606], [1.063, 1.421, 23.179], [8.063, 10.455, 21.785], [3.078, 3.993, 19.978], [9.855, 9.299, 19.786], [9.089, 6.564, 19.508], [0.97, 5.236, 19.094], [8.078, 3.654, 15.984], [1.179, 10.538, 19.23], [8.065, 6.677, 23.17], [4.562, 7.925, 21.592], [1.065, 10.456, 21.778], [7.896, 6.899, 15.513], [2.814, 2.718, 23.553], [8.06, 2.678, 21.593], [4.648, 3.141, 17.969], [4.522, 8.708, 19.224], [6.318, 7.967, 23.547], [8.064, 1.426, 23.177], [4.566, 10.452, 21.79], [2.815, 4.086, 22.077], [9.493, 3.852, 19.935], [1.609, 4.865, 15.072], [1.64, 3.363, 17.43], [6.292, 6.306, 18.783], [6.315, 9.339, 22.075], [9.814, 9.342, 22.063], [4.19, 7.216, 15.901], [1.2, 3.207, 19.314], [6.823, 2.621, 14.874], [4.566, 6.672, 23.174], [2.809, 7.97, 23.544], [9.807, 2.722, 23.555], [8.061, 7.927, 21.584], [1.499, 7.013, 19.662], [2.518, 9.089, 19.94], [9.816, 5.533, 23.597], [4.564, 5.201, 21.784], [10.148, 6.875, 15.541], [9.815, 7.973, 23.534], [4.63, 1.862, 19.508], [4.562, 2.674, 21.594], [2.814, 9.338, 22.069], [8.448, 5.421, 17.062], [6.001, 7.427, 15.132], [8.249, 8.267, 17.275], [3.439, 6.71, 19.392], [8.155, 8.247, 19.301], [9.816, 0.278, 23.595], [6.315, 5.526, 23.598], [1.008, 7.504, 17.875], [10.227, 1.465, 19.269], [7.885, 5.083, 19.027], [2.81, 0.276, 23.598], [4.376, 0.095, 18.777], [8.065, 5.205, 21.782], [1.067, 7.927, 21.581], [6.312, 2.719, 23.548], [9.813, 4.09, 22.078], [6.287, 4.053, 19.97], [2.414, 1.521, 19.577], [4.039, 5.474, 16.898], [4.648, 8.38, 17.354], [6.554, 1.297, 19.709], [4.364, 4.063, 13.981], [7.639, 5.092, 14.603], [3.635, 6.704, 13.885], [6.391, 8.996, 19.949], [5.564, 7.809, 12.034], [6.087, 9.821, 12.617], [3.482, 3.269, 15.993], [6.545, 3.814, 12.944], [2.18, 0.105, 15.306], [0.116, 9.473, 14.531], [1.328, 7.19, 13.955], [2.497, 8.358, 15.422], [10.296, 8.79, 16.645], [0.435, 5.392, 16.978], [1.679, 2.243, 14.731], [6.056, 0.645, 14.496], [8.196, 0.054, 14.663]]}, "notes_on_the_results": {"known_limit": "Where our DFT code holds a lanthanide's 4f shell in the core, it uses pslibrary's PAW files with an added f projector. That projector was set by agreement with VASP, so a repeat in VASP isn't wholly independent. "}, "run_times": ["melt and quench of 2 cells with the learned potential PET-MAD, 64 runs (164 atoms): 2,499 to 4,549 s each on 4 vCPUs (AMD EPYC, Intel Xeon).", "r²SCAN relaxation in our DFT code, 127 runs (164 atoms): 147 to 1,082 s each on 16 vCPUs (AMD EPYC, Intel Xeon).", "HSE06 single point in our DFT code, 4 runs (164 atoms): 562 to 1,181 s each on 16 vCPUs (AMD EPYC, Intel Xeon)."]}